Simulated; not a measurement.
{"formula": "Sr3Nb2O8", "space_group": "R-3m", "property": "band gap under pressure", "method": {"name": "r²SCAN, from cells of slightly less and more volume with the shape and atoms relaxed, at 0 K", "program": "dft", "known_error": "In our tests of r²SCAN on nine mostly stiff crystals without moments, the gap's dE/d ln V was on average 1.0 eV from the measured one and its dE/dP 7 meV per GPa, though a soft crystal's error per GPa can be many times that."}, "notes": ["The remaining notes are on the crystal's structure and ground state.", "In a wide-gap oxide of Ti, V, Nb, Ta, Mo or W, the gap in r²SCAN is typically 0 to 15% below the measured edge of absorption, by our tests."], "caution": "Some of these results are doubtful; see the notes after them.", "structure": {"cell": {"a": 5.927, "c": 20.098}, "sites": [["Sr", "3a", 0, 0, 0], ["Sr", "6c", 0, 0, 0.1945], ["Nb", "6c", 0, 0, 0.404], ["O", "6c", 0, 0, 0.3131], ["O", "18h", 0.1629, 0.8371, 0.1008]], "relaxed_in": "r²SCAN", "starting_structure": "a calculated one from the Alexandria database"}, "values": {"gap_slope_with_pressure_meV_per_GPa": 35.2, "gap_slope_with_log_volume_eV": -2.72, "least_direct_gap_slope_with_log_volume_eV": -2.71, "hydrostatic_bulk_modulus_GPa": 77.2}, "ground_state": {"method": "r²SCAN", "program": "dft", "energy_above_hull_meV_per_atom": 62, "band_gap_eV": 4.95, "magnetic_order": "none"}, "notes_on_the_results": {"notes": ["With 2% less and more volume (steps of 0.02 in ln V), and the shape and atoms relaxed, the pressure changes by +1.61 and −1.48 GPa, which is a bulk modulus of 77.2 GPa. Each 1% of volume changes a by 0.48% and c by 0.03%.", "The r²SCAN gap changes by +54 meV when squeezed and by −55 meV when stretched, so dE/d ln V is −2.72 eV and dE/dP is 35.2 meV per GPa.", "The least direct gap changes by +53 meV when squeezed and by −55 meV when stretched, so its dE/d ln V is −2.71 eV and its dE/dP is 35.1 meV per GPa.", "In this method a strain lowers the structure's energy, so it is mechanically unstable, and these results are for it with its symmetry kept."]}, "run_times": {"this_property": ["r²SCAN relaxation in a fixed cell, 5 runs (13 atoms, 200 k-points): from 5 s (1 step) to 11 s (5 steps) on 16 vCPUs (AMD EPYC), summing to 42 s.", "r²SCAN single point with band energies, 3 runs (13 atoms, 4×4×4 k-mesh): from 10 s (bands at 27 k-points) to 13 s (bands at 28 k-points) on 4 vCPUs (AMD EPYC), summing to 34 s.", "Together these used 13 vCPU-minutes."]}}